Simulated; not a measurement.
{"formula": "Mn2ZnN", "space_group": "Cmcm", "property": "plasma frequency and Fermi velocity", "method": {"name": "r²SCAN", "program": "The DFT code and BoltzTraP2 26.3.1", "known_error": "In our tests on 28 metals, its plasma frequencies missed the measured ones by 13% in the median and were mostly too high, most of all in the magnets Fe and FeSn, at 1.7 and 2.6 times the measured."}, "notes": ["BoltzTraP2 interpolated the bands from 3388 irreducible k-points. The sums over the Fermi surface are at 300 K, without spin–orbit coupling. The plasma frequency is Drude's, unscreened. All electrons are taken to have one mean free path λ, which isn't calculated. Correlations that make electrons heavier are left out.", "These are the figures of the magnetic order that is given, and can change much with that order.", "The remaining notes are on the crystal's structure and ground state.", "r²SCAN can give a metal moments that are too large, or that the real one lacks, and can choose the wrong order.", "r²SCAN's large moments on Mn made several metals' volumes over 5% too large in our tests."], "values": {"plasma_frequency_eV": 2.99, "rms_fermi_velocity_1e5_m_per_s": 4.38, "resistivity_times_mean_free_path_1e-16_ohm_m2": 25.7, "lowest_plasma_frequency_eV": 1.93, "highest_plasma_frequency_eV": 4.01, "resistivity_times_mean_free_path_along_best_axis_1e-16_ohm_m2": 14.0, "resistivity_times_mean_free_path_along_worst_axis_1e-16_ohm_m2": 51.4}, "structure": {"cell": {"a": 2.997, "b": 4.801, "c": 13.096}, "sites": [["Mn", "8f", 0, 0.3342, 0.0876], ["Zn", "4c", 0, 0.68, 0.25], ["N", "4a", 0, 0, 0]], "relaxed_in": "r²SCAN", "starting_structure": "a calculated one from the Open Quantum Materials Database"}, "ground_state": {"method": "r²SCAN", "program": "dft", "energy_above_hull_meV_per_atom": 16, "magnetic_order": "antiferromagnetic"}, "notes_on_the_results": {"notes": ["The plasma frequency is 4.01 eV along a, 2.63 along b and 1.93 along c, with a root mean square of 2.99. On their own k-mesh, these sums have 0.21 states per eV and atom at the Fermi level.", "The resistivity times λ is 14.0 × 10⁻¹⁶ Ω m² along a, 38.9 along b and 51.4 along c, with a harmonic mean of 25.7.", "The remaining notes are on the crystal's structure and ground state.", "The crystal's relaxation began in space group P6_3/mmc with 8 atoms in the primitive cell, and didn't keep that symmetry."]}, "run_times": {"this_property": ["r²SCAN single point with band energies, 14 runs (16 atoms, 468 k-points, spin-polarised): from 24 s (bands at 82 k-points) to 69 s (bands at 320 k-points) on 16 vCPUs (AMD EPYC), summing to 11 min.", "BoltzTraP2, band interpolation and Boltzmann transport, 4 runs (16 atoms, 12 bands): from 4 s (82 irreducible k-points) to 11 s (1,240 irreducible k-points) on 4 vCPUs (Intel Xeon), summing to 24 s.", "BoltzTraP2, band interpolation and Boltzmann transport (16 atoms, 12 bands, 3,388 irreducible k-points): 40 s on 32 vCPUs (Intel Xeon).", "Together these used 3.4 vCPU-hours."]}}